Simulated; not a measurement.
{"formula": "ErPtSb", "space_group": "F-43m", "property": "lattice thermal conductivity", "of": {"temperature_K": 600}, "method": {"name": "the phonons' Boltzmann equation with three-phonon, four-phonon and isotope scattering, and wave-like tunnelling between branches, on forces from r²SCAN", "program": "Our DFT code, phono3py 4.13 and FourPhonon 1.3, with our own scripts for the force constants", "known_error": "In our test of r²SCAN near 300 K on 44 crystals that are bonded in three dimensions, it lay typically 13% above single crystals' measured values and 50% above polycrystals', and one in ten was off by a factor of 2."}, "notes": ["The crystal is taken as perfectly ordered, and any mixing of its elements on one kind of site, as in a solid solution, would usually lower the conductivity, and greatly if their masses differ widely.", "The conductivity is a mean over directions, for the perfect lattice as it is at 0 K, whether or not that survives to this temperature.", "The force constants were fitted to the forces in 78 randomly displaced supercells, with Born charges found by perturbation theory in our DFT code with r²SCAN.", "The strongest bonds set the cubic forces' share, which says little of a loosely held atom.", "The carriers' medians are weighted by the heat that each mode carries, and that of the free path needn't be the product of the other two. These medians follow whichever modes still carry the heat, so more scattering can raise them.", "Branches are counted from the lowest at each wavevector.", "The phonons' mesh has 4,913 wavevectors, and a listed mode's share of the heat is that of all its equivalent wavevectors together. The modes nearest Γ also stand for the longer waves that the mesh misses, so their shares, and those of the lowest frequencies, depend on the mesh.", "Tunnelling between branches is in the conductivity, and is left out of the shares of the heat and of the medians.", "The 4f levels of Er, which scatter phonons and hold heat in a real crystal, are left out.", "Wavevectors q are in the reciprocal axes of the conventional cell.", "Our tests of these vibrations against measurement had no crystal with a partly filled 4f shell in the core.", "The values leave out spin–orbit coupling.", "The remaining notes are on the crystal's structure and ground state.", "Er is calculated as trivalent, with its 4f electrons held in the core, so their moment and levels are left out. Its PAW file is pslibrary's, regenerated with an added f projector that was set by agreement with VASP.", "The ground state's band edges weren't searched for again with spin–orbit coupling, so its gap with that may be too wide. The ground state's two gaps alone don't show whether spin–orbit coupling has inverted the bands.", "With spin–orbit coupling a gap in r²SCAN is usually too narrow, unless the bands are inverted, so it needn't be nearer the real one than the gap without.", "The ground state's values with spin–orbit coupling are our DFT code's without it, plus the changes that VASP finds in r²SCAN, since our DFT code can't add it with our PAW files that hold 4f electrons in the core."], "caution": "The crystal's structure or ground state is in some doubt; see the notes after the results.", "structure": {"cell": {"a": 6.53}, "sites": [["Er", "4a", 0, 0, 0], ["Pt", "4c", 0.25, 0.25, 0.25], ["Sb", "4b", 0.5, 0.5, 0.5]], "relaxed_in": "r²SCAN", "starting_structure": "a calculated one from the Materials Project"}, "values": {"conductivity_W_per_m_K": 3.1, "isotopically_pure_conductivity_W_per_m_K": 3.2, "conductivity_in_100_nm_grains_W_per_m_K": 2.4, "frequency_below_which_heat_is_carried_in_100_nm_grains_cm-1": {"50%": 65, "90%": 132}, "percent_of_heat_by_the_lowest_three_branches_in_100_nm_grains": 66, "lattice_thermal_diffusivity_mm2_per_s": 1.8, "isochoric_heat_capacity_MJ_per_m3_K": 1.77, "heat_carriers": {"median_free_path_nm": 14, "median_speed_km_per_s": 1.8, "median_lifetime_ps": 7.3, "percent_of_heat_capacity_that_carries_half_the_heat": 2.6}, "frequency_below_which_heat_is_carried_cm-1": {"50%": 54, "90%": 128}, "percent_of_heat_by_frequency_cm-1": {"0 to 20": 11, "20 to 40": 25, "40 to 60": 20, "60 to 80": 14, "80 to 100": 4, "100 to 120": 10, "120 to 140": 11, "140 to 160": 4, "over 160": 1}, "percent_of_heat_by_branch": {"1": 25, "2": 19, "3": 29, "4": 7, "5": 7, "6": 7, "7 to 9": 5}, "modes_that_carry_the_most_heat": [{"branch": 3, "at": "q = (2/17, 0, 0)", "equivalent_wavevectors": 6, "frequency_cm-1": 24, "speed_km_per_s": 3.9, "lifetime_ps": 68, "percent_of_heat": 4.1}, {"branch": 3, "at": "q = (1/17, 1/17, 1/17)", "equivalent_wavevectors": 8, "frequency_cm-1": 21, "speed_km_per_s": 4.0, "lifetime_ps": 38, "percent_of_heat": 3.5}, {"branch": 3, "at": "q = (3/17, 1/17, 1/17)", "equivalent_wavevectors": 24, "frequency_cm-1": 39, "speed_km_per_s": 3.7, "lifetime_ps": 18, "percent_of_heat": 3.0}, {"branch": 2, "at": "q = (1/17, 1/17, 1/17)", "equivalent_wavevectors": 8, "frequency_cm-1": 11, "speed_km_per_s": 2.1, "lifetime_ps": 110, "percent_of_heat": 2.8}, {"branch": 1, "at": "q = (1/17, 1/17, 1/17)", "equivalent_wavevectors": 8, "frequency_cm-1": 11, "speed_km_per_s": 2.1, "lifetime_ps": 110, "percent_of_heat": 2.8}, {"branch": 1, "at": "q = (2/17, 2/17, 0)", "equivalent_wavevectors": 12, "frequency_cm-1": 18, "speed_km_per_s": 2.0, "lifetime_ps": 73, "percent_of_heat": 2.0}, {"branch": 3, "at": "q = (2/17, 2/17, 0)", "equivalent_wavevectors": 12, "frequency_cm-1": 34, "speed_km_per_s": 3.8, "lifetime_ps": 19, "percent_of_heat": 1.9}, {"branch": 3, "at": "q = (4/17, 2/17, 0)", "equivalent_wavevectors": 24, "frequency_cm-1": 51, "speed_km_per_s": 3.4, "lifetime_ps": 12, "percent_of_heat": 1.5}], "heat_capacity_weighted_anharmonic_linewidth_percent_of_frequency": 1.8, "cubic_forces_at_classical_thermal_displacements_percent_of_harmonic": 22, "four_phonon_percent_of_heat_carrying_phonons_scattering": 14, "tunnelling_percent_of_conductivity": 3}, "ground_state": {"method": "r²SCAN", "program": "our DFT code", "energy_above_hull_meV_per_atom": 0, "magnetic_order_without_4f_moments": "none"}, "notes_on_the_results": {"notes": ["The conductivity would be 18% higher without four-phonon scattering, and 1% higher in the relaxation-time approximation.", "Our own correction for the longest sound waves, which phono3py's mesh samples poorly, gives 8% of the conductivity.", "The grains' walls are taken to scatter every phonon. The conductivity in grains includes 0.09 W/(m K) of tunnelling, which was calculated again with the walls' scattering added to the modes' widths.", "By the fitted force constants, the lowest optical mode at Γ is 130 cm⁻¹, with 58% of its kinetic energy on Pt, 30% on Sb and 13% on Er; and the lowest mode of the waves that double the cell, at L, is 65 cm⁻¹, moving the atoms mostly across the wavevector, with 65% of its kinetic energy on Pt and 27% on Er. A mode can be low because its atoms are heavy, so these shares needn't show which atom is held most loosely.", "A separate calculation of its harmonic spectrum, by frozen waves, found no imaginary mode at its own wavevectors.", "The remaining notes are on the crystal's structure and ground state.", "Without spin–orbit coupling, a narrow gap in r²SCAN of a compound of Sb, Te, Hg or Tl can be too wide as well as too narrow."]}, "run_times": {"this_property": ["Drawing of randomly displaced supercells: 1 s on 4 vCPUs (AMD EPYC).", "Our DFT code, r²SCAN single point, 76 runs: from 12 s (24 atoms, 3×3×3 k-mesh) to 72 s (30 atoms, 80 k-points) on 16 vCPUs (AMD EPYC), summing to 29 min.", "Our DFT code, r²SCAN single point, 6 runs (18 atoms, 36 k-points): 24 to 34 s each on 4 vCPUs (AMD EPYC), summing to 2.9 min.", "Our DFT code, r²SCAN DFPT permittivity and Born charges with their ground state (3 atoms, 8×8×8 k-mesh, 10×10×10 non-uniform k-mesh for the field's response in a reduced basis): 90 s on 4 vCPUs (AMD EPYC).", "phono3py and FourPhonon, phonon Boltzmann transport with three-phonon scattering and randomly sampled four-phonon processes, after a fit of force constants to given forces (3 atoms, 4,913 three-phonon q-points): 80 s on 16 vCPUs (AMD EPYC).", "Together these used 8.3 vCPU-hours."]}}